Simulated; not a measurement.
{"formula": "MnVF4", "space_group": "Cmmm", "property": "Bader charges", "method": {"name": "r²SCAN+U (U = 1.7 eV on Mn and 1 eV on V), with Bader's analysis of the density", "program": "our DFT code", "known_error": "In our tests on over 100 crystals, our DFT code's and VASP's mean charges of an element differed by 0.01 e in the median, and by about 0.3 e at most, in perchlorates, where our DFT code's match a calculation with all the electrons."}, "notes": ["A Bader charge is not an oxidation state: in a salt it's usually smaller, and in an alloy it also counts how the atoms share the space.", "Our own script averages the atoms' charges, and gives any maximum of the density on a bond between two like atoms of a non-metal or metalloid to those atoms.", "The remaining notes are on the crystal's structure and ground state.", "In our tests on five chlorides and bromides, the gap in r²SCAN with a U was up to 1.5 eV too narrow. We have tested no fluoride, whose gap may be several eV too narrow.", "r²SCAN+U can choose the wrong magnetic order, or give one to a crystal that really has none."], "values": {"mean_charges_e": {"Mn": 1.66, "V": 1.63, "F": -0.82}, "mean_basin_volumes_Å3": {"Mn": 10.1, "V": 10.7, "F": 14.1}}, "structure": {"cell": {"a": 6.849, "b": 6.861, "c": 3.286}, "sites": [["Mn", "2a", 0, 0, 0], ["V", "2c", 0.5, 0, 0.5], ["F", "4g", 0.3085, 0, 0], ["F", "4j", 0, 0.1967, 0.5]], "relaxed_in": "r²SCAN+U (U = 1.7 eV on Mn and 1 eV on V)", "starting_structure": "a calculated one from the Alexandria database"}, "ground_state": {"method": "r²SCAN+U", "program": "our DFT code", "energy_above_hull_meV_per_atom": 3, "magnetic_order": "ferrimagnetic"}, "run_times": {"this_property": ["Our DFT code, r²SCAN+U single point with Bader charges (6 atoms, 512 k-points, spin-polarised): 29 s on 4 vCPUs (AMD EPYC)."]}}